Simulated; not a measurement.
{"formula": "C11H16N4O", "space_group": "P-1", "property": "orbital make-up of the electronic states", "method": {"name": "r²SCAN+rVV10, with Löwdin's projections of the states", "program": "our DFT code", "known_error": "In our tests on 61 crystals, our DFT code and VASP agreed within 0.05 eV on a centre and 1 point on a share nine times in ten, but another choice of orbitals often changes a share by 10 to 60% of itself, and typically moves a centre by 0.1 eV, or by 0.3 for an early metal's d and 0.7 for a metal's p."}, "notes": ["Our DFT code projects the states on free atoms' orbitals, made orthogonal by Löwdin's method, and our own script averages over energy, so counts and shares are approximate.", "A shell's centre is the mean energy of the middle 80% of its filled states, over all its element's atoms, and its marks are the means around their 10% and 90% points. Its count includes its share of the bonds, so a formally empty shell has one too.", "What a shell has below the lowest energy that is counted, as in the 2s bands of N, O and F, is left out, so its count can be short.", "Energies are from the valence-band top, and states are counted down to −12 eV. A shell may have gaps between its marks, so its centre is a mean and needn't be a level. Weight in a distant band can pull a mark far out, and the centre too.", "The shares of the highest filled and the lowest empty state are means over any states that are degenerate with them. Those within 0.3 eV can differ, since a flatter band nearby can outweigh that state.", "The rest of the states lies in shells that aren't named, such as most elements' outer s, or in no orbital, as between the atoms.", "The remaining notes are on the crystal's structure and ground state.", "In a crystal of molecules, the gap in r²SCAN+rVV10 was typically 35 to 45% narrower than by G₀W₀ in our tests."], "values": {"filled_shells": {"C 2p": {"electrons_per_atom": 2.8, "centre_eV": -5.14, "lower_mark_eV": -8.7, "upper_mark_eV": -1.3}, "H 1s": {"electrons_per_atom": 0.6, "centre_eV": -5.51, "lower_mark_eV": -9.1, "upper_mark_eV": -2.9}, "O 2p": {"electrons_per_atom": 4.8, "centre_eV": -3.82, "lower_mark_eV": -8.2, "upper_mark_eV": -1.1}, "N 2p": {"electrons_per_atom": 3.2, "centre_eV": -4.59, "lower_mark_eV": -9.8, "upper_mark_eV": -0.7}}, "shares_within_0.3_eV_of_the_valence_band_top_percent": {"N 2p": 47, "C 2p": 47, "H 1s": 4, "O 2p": 1, "the rest": 1}, "shares_within_0.3_eV_of_the_conduction_band_bottom_percent": {"N 2p": 53, "C 2p": 37, "H 1s": 4, "the rest": 5}, "shares_of_the_highest_filled_state_percent": {"N 2p": 50, "C 2p": 44, "H 1s": 4, "the rest": 1}, "shares_of_the_lowest_empty_state_percent": {"N 2p": 54, "C 2p": 36, "H 1s": 5, "the rest": 5}}, "structure": {"cell": {"a": 6.759, "b": 7.21, "c": 11.884, "alpha": 86.56, "beta": 81.85, "gamma": 64.06}, "sites": [["C", "2i", 0.0078, 0.3662, 0.1964], ["C", "2i", 0.127, 0.1384, 0.9158], ["C", "2i", 0.1575, 0.7154, 0.4869], ["C", "2i", 0.1601, 0.1857, 0.2514], ["C", "2i", 0.1984, 0.5974, 0.8367], ["C", "2i", 0.2754, 0.404, 0.8858], ["C", "2i", 0.2798, 0.6928, 0.3677], ["C", "2i", 0.3458, 0.1799, 0.6229], ["C", "2i", 0.3685, 0.1437, 0.2826], ["C", "2i", 0.4441, 0.9481, 0.33], ["C", "2i", 0.4796, 0.2816, 0.939], ["H", "2i", -0.011, 0.8398, 0.4896], ["H", "2i", 0.009, 0.1126, 0.8731], ["H", "2i", 0.0864, 0.1349, 1.0078], ["H", "2i", 0.1436, 0.5709, 0.5088], ["H", "2i", 0.1674, 0.8352, 0.6262], ["H", "2i", 0.2004, 0.645, 0.3088], ["H", "2i", 0.2932, 0.0182, 0.8901], ["H", "2i", 0.2256, 0.1187, 0.6509], ["H", "2i", 0.2793, 0.6981, 0.8272], ["H", "2i", 0.2758, 0.3396, 0.6518], ["H", "2i", 0.3725, 0.1803, 0.53], ["H", "2i", 0.4506, 0.5758, 0.3676], ["H", "2i", 0.4392, 0.2773, 0.0314], ["H", "2i", 0.4512, 0.2431, 0.2749], ["H", "2i", 0.4045, 0.6493, 0.0797], ["H", "2i", 0.4372, 0.8772, 0.0924], ["O", "2i", 0.2768, 0.7574, 0.5631], ["N", "2i", 0.0556, 0.5264, 0.1695], ["N", "2i", 0.1086, 0.0271, 0.2784], ["N", "2i", 0.1187, 0.3363, 0.8797], ["N", "2i", 0.2841, 0.8845, 0.3257]], "relaxed_in": "r²SCAN+rVV10", "starting_structure": "a measured one from the Crystallography Open Database"}, "ground_state": {"method": "r²SCAN+rVV10", "program": "our DFT code", "energy_above_hull_meV_per_atom": 183, "magnetic_order": "none"}, "notes_on_the_results": {"notes": ["The remaining notes are on the crystal's structure and ground state.", "Its volume ends 6% smaller than in the measured structure from which it began. The calculation leaves out thermal and zero-point expansion."]}, "run_times": {"this_property": ["Our DFT code, r²SCAN+rVV10 single point with density of states (64 atoms, 48 k-points, 405-point k-mesh for the density of states): 84 s on 16 vCPUs (AMD EPYC)."]}}